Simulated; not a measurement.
{"formula": "AgPuSnCl6", "space_group": "P-31c", "property": "magnetic ground state among collinear orders", "method": {"name": "r²SCAN+U (U = 1 eV on Pu)", "program": "dft", "known_error": "Our tests don't give its error for the magnetic order of a compound of Np or Pu, and it can choose the wrong order, or give one to a crystal that really has none."}, "notes": ["The moments are spins alone, and a site's is that within a sphere whose radius is about 0.4 of its atom's shortest bond.", "The values with spin–orbit coupling rest on a further run, with no atom moved and the spins started along c. All the others leave it out. A small change in an actinide's spin doesn't show that the coupling matters little.", "The moments on plutonium are the spins alone, without the orbital moment, which opposes the spin and is usually as large or larger. The real moments on plutonium, and their order, may be quite different, or they may vanish. With five 5f electrons plutonium's real moment is about 1 μB at most, and with six it is zero, so a larger spin here doesn't mean a larger real moment."], "caution": "Some of these results are doubtful; see the notes after them.", "values": {"magnetic_order": "ferromagnetic", "kind_of_order_is_decided_in_this_method": false, "net_moment_μB_per_formula_unit": 5.0, "magnetisation_T": 0.22, "site_moments_μB": {"Pu": 4.73}, "with_spin_orbit": {"sizes_of_spin_moments_μB": {"Pu": 4.56}, "net_spin_moment_μB_per_formula_unit": 4.85}, "without_it_on_the_same_k_points": {"sizes_of_spin_moments_μB": {"Pu": 4.73}, "net_spin_moment_μB_per_formula_unit": 5.0}, "list_of_orders": [{"order": "parallel spins", "energy_meV_per_magnetic_atom": 0}, {"order": "spins opposed in all of the Pu–Pu pairs at 6.86 Å, half at 7.48 Å and all at 7.50 Å", "energy_meV_per_magnetic_atom": 0.1}, {"order": "spins opposed in half of the Pu–Pu pairs at 6.86 Å, 3/4 at 7.48 Å and half at 7.50 Å", "energy_meV_per_magnetic_atom": 0.1}, {"order": "spins opposed in half of the Pu–Pu pairs at 6.86 Å, 1/4 at 7.48 Å and all at 7.50 Å", "energy_meV_per_magnetic_atom": 0.1}]}, "structure": {"cell": {"a": 6.873, "c": 12.689}, "sites": [["Ag", "2c", "1/3", "2/3", 0.25], ["Pu", "2d", "2/3", "1/3", 0.25], ["Sn", "2b", 0, 0, 0], ["Cl", "12i", 0.0011, 0.3422, 0.6272]], "relaxed_in": "r²SCAN+U (U = 1 eV on Pu)", "starting_structure": "a calculated one from the Alexandria database"}, "ground_state": {"method": "r²SCAN+U", "program": "dft", "energy_above_hull_meV_per_atom": 41}, "notes_on_the_results": {"notes": ["By their coarse meshes of k-points, the list's energies can be several meV off.", "The lowest orders that were compared lie within 1 meV per magnetic atom of each other, so in this method the crystal would order only below about 10 K, if at all, unless other pairs of spins couple more strongly.", "The magnetic order is undecided, since the lowest states are too close to rank with confidence. One of them has opposed spins and no net moment, and the values are for another.", "This is the lowest state found from ten collinear starts. The list's distances and energies, per Pu, are from rougher runs with fewer k-points, on the structure relaxed from parallel spins. The gap depends on the order: in r²SCAN+U and on the same k-points, another state, with opposed spins and no net moment, has a gap that is 0.12 eV wider. The list leaves out further states, from +0.1 up.", "An order of the f orbitals strains the crystal by up to 0.5%, which is averaged out in the structure that is given. Before that averaging, Pu has 6 Cl (2 at 2.73, 2 at 2.74 and 2 at 2.76 Å).", "The electrons with a U may settle in several states, and this is the lowest that a search found in this cell. The orbitals with a U have less symmetry than the starting structure, and the atoms were free to follow. A run that starts from free atoms' orbitals, with high parallel spins, ends instead in a metal. That lies 57 meV per atom above the lowest state that a search of the orbitals finds, with both on a starting guess that a learned potential had relaxed and DFT hadn't."]}}